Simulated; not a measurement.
{"formula": "V3SCl7", "space_group": "Cm", "property": "magnetic ordering temperature, exchange couplings and magnons", "method": {"name": "r²SCAN+U+rVV10 (U = 1 eV on V) fit to collinear orders' energies, with a classical Monte Carlo", "program": "The DFT code and UppASD 6.0.2", "known_error": "On oxides and fluorides with a U it was mostly too low, and came within a quarter of the measured ordering temperature for 7 of 9 in our first test but only 1 of 11 in a second, where it gave 0.1 to 2 times the measured one, and it was far too high for a ferromagnetic iodide."}, "notes": ["These values belong to the calculated collinear order, which may well not be the real one, and another order would have others.", "The couplings are from the energies of collinear orders, with the relaxed crystal held. 22 runs were made, in cells of up to 44 atoms. The k-meshes have 12 to 24 points.", "The model leaves out anisotropy, which can hold a collinear order against a small gain.", "The Curie–Weiss temperature is much rougher than an ordering temperature, and can have the wrong sign where couplings compete.", "A coupling's neighbours are the number of such pairs that an atom of its first site has, on average.", "With the same couplings, quantum spins S would have mean-field and Curie–Weiss temperatures (S + 1)/S times as large as these classical ones.", "With a U the couplings and magnons may still be too strong. Classical spins order too low, which can hide that in the temperature.", "An element's sites are numbered as they come in the structure.", "The remaining notes are on the crystal's structure and ground state.", "In our tests on five chlorides and bromides, the gap in r²SCAN with a U was up to 1.5 eV too narrow.", "r²SCAN+U+rVV10 can choose the wrong magnetic order, or give one to a crystal that really has none.", "With a U, an order of the d orbitals can distort a crystal far more than it really does."], "values": {"neel_temperature_K": null, "mean_field_temperature_K": null, "curie_weiss_temperature_K": 18, "model_keeps_the_order": false, "magnon_bandwidth_meV": null, "mean_spins_with_what_they_induce_μB": {"V1": 2.0, "V2": 2.0}, "chief_couplings": [{"pair": "V2–V2", "distance_Å": 3.29, "neighbours": 1, "spins": "parallel", "J_meV": 12.9}, {"pair": "V2–V2", "distance_Å": 3.61, "neighbours": 1, "spins": "opposed", "J_meV": 2.3}, {"pair": "V2–V2", "distance_Å": 5.75, "neighbours": 1, "spins": "opposed", "J_meV": -0.8}, {"pair": "V2–V2", "distance_Å": 5.75, "neighbours": 1, "spins": "opposed", "J_meV": -0.5}, {"pair": "V2–V2", "distance_Å": 6.08, "neighbours": 1, "spins": "opposed", "J_meV": -0.5}, {"pair": "V1–V2", "distance_Å": 3.38, "neighbours": 1, "spins": "opposed", "J_meV": -5.7}, {"pair": "V1–V2", "distance_Å": 3.38, "neighbours": 1, "spins": "opposed", "J_meV": -5.3}, {"pair": "V1–V2", "distance_Å": 3.59, "neighbours": 1, "spins": "opposed", "J_meV": 2.0}, {"pair": "V1–V2", "distance_Å": 3.61, "neighbours": 1, "spins": "parallel", "J_meV": 3.0}, {"pair": "V1–V2", "distance_Å": 6.03, "neighbours": 1, "spins": "parallel", "J_meV": -0.43}]}, "structure": {"cell": {"a": 12.144, "b": 6.902, "c": 5.75, "beta": 90.56}, "sites": [["V", "2a", 0, 0, 0], ["V", "4b", 0.2432, 0.2386, 0.9935], ["S", "2a", 0.1629, 0, 0.7597], ["Cl", "2a", 0.3237, 0, 0.2411], ["Cl", "2a", 0.6653, 0, 0.7736], ["Cl", "2a", 0.8286, 0, 0.2412], ["Cl", "4b", 0.0815, 0.242, 0.2354], ["Cl", "4b", 0.4111, 0.2568, 0.775]], "relaxed_in": "r²SCAN+U+rVV10 (U = 1 eV on V)", "starting_structure": "a calculated one from the Alexandria database"}, "ground_state": {"method": "r²SCAN+U+rVV10", "program": "dft", "energy_above_hull_meV_per_atom": 29, "magnetic_order": "antiferromagnetic"}, "notes_on_the_results": {"notes": ["They are fitted to E = −Σ J e·e over pairs of unit vectors, so a positive J favours parallel spins. There are 16 couplings, out to 6.6 Å, which take in those of longer bonds. Of the couplings, 6 are too small to tell from none, and taken as none. The fit has no separate term for 2 bonds within that reach, the shortest at 6.62 Å, so their couplings are either missing or taken in by others. The fit misses the energies by 0.22 meV per spin, where those energies span 16 meV per spin. With only 7 of the couplings it misses by 0.40, so the others may be standing in for something else, and the results are rough. One of the orders lies 2.2 meV per spin below the calculated order.", "All of one atom's couplings add up to: V1 +11.6, V2 +18.2 meV. In such a sum each counts as positive where it favours this order. In the model, parallel spins lie 5.7 meV per spin above this order, with the structure held.", "Cooled in UppASD, the model ends in another collinear order, 3.1 meV per spin below this order. That gain is 28.2% of the cooled state's energy. In that state the V1–V2 pairs at 3.59 Å that are opposed in this order have a mean cosine of +1.00, and the V2–V2 pairs at 3.61 Å that are opposed in this order have a mean cosine of +1.00.", "In a classical Monte Carlo (UppASD) the cooled state orders at 40 K, against 89 K in mean field. Since that state isn't the collinear order that was calculated, neither of its temperatures is given as a value.", "The remaining notes are on the crystal's structure and ground state.", "The crystal's relaxation began in space group P3m1 with 11 atoms in the primitive cell, and didn't keep that symmetry."]}, "run_times": {"this_property": ["r²SCAN+U+rVV10 single point, 22 runs (spin-polarised): from 19 s (22 atoms, 24 k-points) to 85 s (44 atoms, 12 k-points) on 16 vCPUs, summing to 18 min.", "UppASD, classical Heisenberg Monte Carlo temperature scan with the model's ground state (6 spins and 20 couplings per cell, supercells of some thousands of spins): 28 s on 16 vCPUs (AMD EPYC).", "Together these used 4.8 vCPU-hours."]}}